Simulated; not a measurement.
{"formula": "Cu2CdSnSe4", "space_group": "I-42m", "property": "relaxed structure and ground state", "method": {"name": "BEEF-vdW", "program": "VASP 6.6.1", "in_general": "The crystal is relaxed with density functional theory in VASP, a plane-wave PAW code, using BEEF-vdW, a nonlocal van der Waals functional that was trained on molecules, solids and surfaces, with spin. DFT starts from a learned potential's guess (PET-MAD or PET-OMat) where that lies near the starting structure, and from the starting structure too where the guess goes far. A few collinear magnetic orders are tried wherever a moment survives, and the relaxation keeps the starting symmetry unless such an order lowers it. All this is at 0 K, for perfectly ordered crystals, without zero-point energy, spin–orbit coupling or a Hubbard U. VASP gives the energies, forces and stresses, and our own optimiser moves the atoms and the cell, with the stress corrected for the finite cutoff."}, "values": {"volume_Å3_per_atom": 26.12, "density_g_per_cm3": 5.36, "formation_energy_eV_per_atom": -0.37, "band_gap_eV": 0.0, "magnetic_order": "none"}, "structure": {"cell": {"a": 5.974, "c": 11.711}, "sites": [["Cu", "4d", 0, 0.5, 0.25], ["Cd", "2a", 0, 0, 0], ["Sn", "2b", 0, 0, 0.5], ["Se", "8i", 0.2442, 0.2442, 0.3601]], "relaxed_in": "BEEF-vdW", "starting_structure": "a measured one from the Crystallography Open Database", "before_relaxation": {"space_group": "I-42m", "cell": {"a": 5.834, "c": 11.404}, "sites": [["Cu", "4d", 0, 0.5, 0.25], ["Cd", "2a", 0, 0, 0], ["Sn", "2b", 0, 0, 0.5], ["Se", "8i", 0.2379, 0.2379, 0.3624]]}}, "measured": ["Measured at an unlisted temperature: a = 5.834 Å and c = 11.404 Å (Olekseyuk et al., Journal of Alloys and Compounds 340, 141, 2002; COD 1531985). The relaxed volume is 7.7% larger. In the measured cell, the relaxed fractional coordinates put every atom within 0.06 Å of its measured place."], "notes_on_the_results": {"notes": ["Relaxed Cu₂CdSnSe₄: space group I-42m, 8 atoms in the primitive cell, 26.12 Å³ per atom, 5.36 g/cm³", "Neighbours: Cu has 4 Se at 2.48 Å [CuSe₄ tetrahedron, angles 106 to 117°]. Cd has 4 Se at 2.71 Å [CdSe₄ tetrahedron]. Sn has 4 Se at 2.63 Å [SnSe₄ tetrahedron, angles 103 to 113°]. Se has 2 Cu at 2.48 Å, 1 Sn at 2.63 Å and 1 Cd at 2.71 Å.", "Formation energy: −0.370 eV per atom, from fcc Cu (space group Fm-3m), hcp Cd (space group P6_3/mmc), grey Sn (space group Fd-3m) and trigonal Se (space group P3_121).", "Magnetism: no moments. No lower state came from starting with parallel spins.", "Band gap (BEEF-vdW): none, or under 0.05 eV, as the valence and conduction bands touch or nearly do. The density of states at the Fermi level, averaged over about 0.1 eV, is under 0.02 per eV per atom."]}, "run_times": {"this_calculation": ["VASP, BEEF-vdW single point, 4 runs (8 atoms): from 33 s (3×3×3 k-mesh, spin-polarised, light settings) to 72 s (245 k-points) on 16 vCPUs, summing to 3.5 min.", "The learned potential PET-OMat, finite-difference Hessian to precondition DFT's relaxation (8 atoms): 10 s on 4 vCPUs (AMD EPYC).", "VASP, BEEF-vdW relaxation (8 atoms, 5×5×5 k-mesh, 3 steps): 1.8 min on 16 vCPUs (Intel Xeon).", "VASP, BEEF-vdW single point with band energies (8 atoms, 245 k-points, bands at 256 k-points): 3.4 min on 16 vCPUs (AMD EPYC).", "Together these used 2.3 vCPU-hours."]}}